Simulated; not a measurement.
{"material": "amorphous In₈₅Sn₁₀Ga₅ oxide", "family": "amorphous oxide semiconductors", "design": {"base": "In", "second": "Sn", "second_percent": 10, "third": "Ga", "third_percent": 5, "fourth": null, "fourth_percent": 0}, "nominal_atomic_percent": {"Ga": 1.96, "In": 33.33, "O": 60.78, "Sn": 3.92}, "method": "One cell of this glass, which learned potentials quenched from the melt and DFT then relaxed. One cell's values scatter about the glass's. Springs kept the hot anions from pairing. So fast a quench leaves more disorder than a real glass has, and the composition may really crystallise or unmix. VASP then calculated the cells in r²SCAN+rVV10 at one k-point, without spin. A cell counts as relaxed if no force is over 0.15 eV/Å. A learned potential proposes how the ions follow a strain or a field, and directions in which it slides are pinned. That can leave one cell's modulus a fifth too high. The moduli are Voigt's averages, an upper bound. Neighbours are counted within 1.32 times the cation's usual distance to its three nearest anions, and their means are over the cations. The mean bond length averages each kind of bond's median. The formation energy is from the elements' crystals and molecules, whose runs had their own cutoff and k-meshes, with no correction. The electrons' responses are plain r²SCAN's. The spectrum is of independent electrons on a finer mesh, with the empty bands raised by HSE06's shift. Tauc's line is fitted where α is 30,000 to 200,000 per cm, and no gap is given where it ends well below the cells' lowest transitions. The index is at 633 nm, from ε∞ in a finite field, with that spectrum's dispersion.", "check_against_measurements": {"summary": "Against measurements on dense films and bulk glasses of oxides and oxynitrides, this method's mean error, and its root-mean-square error in a change, were: density 1% low and 5% (45 cases); Young's modulus 18% low and 21% (29 cases); index 1% high and 3% (34 cases); dielectric constant κ 3% low and 37% (76 cases); Tauc gap 13% low and 23% (31 cases, and 1 with no value). Over amorphous materials of all sorts, they were 1% high and 2% for 50 bond lengths, and 1% high and 13% for 53 coordination numbers. No formation energy or thermal conductivity was compared.", "properties": {"density": {"bar": "met", "least_change_taken_as_resolved": "12%"}, "Young's modulus": {"bar": "missed, with an error in a change of 21% (23% among films), against a bar of 11% and 64% for predicting no change", "least_change_taken_as_resolved": "26%"}, "refractive index": {"bar": "missed, with an error in a change of 4.1% among films, against a bar of 3.5% and 19% for predicting no change", "least_change_taken_as_resolved": "7%"}, "dielectric constant κ": {"bar": "missed, with an error in a change of 37% (45% among films), against a bar of 15% and 90% for predicting no change", "least_change_taken_as_resolved": "57%"}, "mean bond length": {"bar": "missed, with an error in a change of 2.7% among films, against a bar of 2% and 22% for predicting no change", "least_change_taken_as_resolved": "4%"}, "mean coordination number": {"bar": "missed, with an error in a change of 13% (15% among films), against a bar of 10% and 69% for predicting no change", "least_change_taken_as_resolved": "17%"}}}, "atoms_in_the_cell": {"Ga": 2, "In": 34, "O": 62, "Sn": 4}, "density_g_per_cm3": 6.819, "youngs_modulus_gpa": 124.647, "mean_coordination": 5.75, "mean_bond_length_angstrom": 2.152, "formation_energy_ev_per_atom": -1.789, "bulk_modulus_gpa": 120.178, "shear_modulus_gpa": 46.961, "failures": [], "structure_from_the_learned_potential": {"cubic_cell_side_angstrom": 11.053, "positions_angstrom": {"Ga": [[6.483, 8.419, 9.933], [1.697, 8.619, 3.62]], "In": [[7.259, 2.244, 1.531], [3.842, 9.501, 8.463], [1.122, 6.959, 8.022], [4.171, 6.62, 3.553], [9.586, 4.991, 7.278], [1.543, 3.676, 7.201], [6.921, 8.864, 2.557], [2.833, 1.318, 9.948], [3.567, 0.469, 2.18], [4.582, 5.012, 6.343], [7.861, 5.056, 4.387], [0.603, 10.109, 10.791], [9.755, 4.483, 1.652], [1.921, 1.583, 4.681], [8.649, 10.364, 0.275], [4.248, 9.68, 5.245], [7.172, 2.85, 6.874], [9.524, 8.599, 8.08], [1.074, 10.917, 7.646], [5.958, 0.613, 10.643], [4.226, 1.537, 7.163], [9.997, 1.945, 5.893], [0.986, 5.131, 4.275], [7.162, 10.662, 7.438], [3.63, 8.6, 0.862], [3.933, 4.121, 0.948], [6.459, 4.119, 9.664], [9.9, 7.491, 3.102], [10.291, 10.878, 3.165], [8.983, 6.843, 10.44], [6.504, 6.071, 1.374], [6.868, 0.576, 4.225], [9.621, 2.154, 9.412], [4.576, 3.268, 3.909]], "O": [[4.475, 10.583, 0.585], [8.149, 9.03, 6.611], [3.587, 0.413, 4.239], [0.457, 0.551, 5.804], [7.318, 7.94, 0.441], [8.534, 1.228, 7.482], [3.132, 2.622, 2.415], [9.967, 5.488, 3.745], [3.48, 2.782, 5.691], [5.247, 4.818, 2.508], [2.237, 1.849, 8.019], [7.886, 5.13, 0.095], [6.114, 3.969, 5.243], [7.083, 10.971, 1.548], [9.733, 8.922, 10.202], [7.059, 10.156, 9.58], [8.783, 3.615, 5.742], [5.563, 6.05, 7.979], [6.096, 9.734, 4.256], [3.066, 8.072, 4.716], [10.661, 3.173, 7.831], [8.021, 1.458, 10.693], [10.389, 0.003, 1.085], [5.199, 7.76, 2.089], [0.606, 1.493, 3.027], [3.185, 5.069, 4.514], [3.205, 6.206, 1.436], [0.016, 9.152, 4.028], [5.542, 9.144, 7.165], [5.452, 3.167, 7.996], [2.454, 3.192, 10.869], [0.742, 3.246, 5.237], [0.901, 4.451, 2.003], [4.643, 0.535, 9.015], [10.437, 2.96, 0.308], [2.723, 9.576, 2.465], [5.495, 6.74, 5.307], [5.774, 1.793, 2.996], [1.922, 0.716, 0.682], [10.131, 6.544, 8.671], [8.18, 6.199, 6.208], [8.137, 3.699, 2.632], [7.595, 7.525, 8.782], [7.693, 6.748, 3.024], [4.658, 8.153, 10.03], [1.062, 6.957, 2.981], [2.203, 10.352, 9.418], [3.198, 10.639, 6.79], [1.573, 8.332, 0.343], [1.904, 6.057, 9.948], [5.639, 2.722, 0.152], [0.404, 8.885, 7.562], [8.195, 3.834, 8.589], [10.311, 6.443, 0.963], [10.778, 0.384, 9.25], [0.552, 5.599, 6.506], [3.075, 7.622, 7.933], [8.947, 9.213, 2.43], [5.025, 5.365, 10.598], [3.106, 4.88, 7.804], [8.887, 0.867, 4.324], [6.109, 0.972, 6.186]], "Sn": [[6.702, 7.415, 6.821], [1.121, 2.491, 1.311], [3.844, 6.227, 9.173], [1.309, 6.384, 0.894]]}}, "structure_relaxed_by_dft": {"cubic_cell_side_angstrom": 11.03, "positions_angstrom": {"Ga": [[6.464, 8.4, 9.912], [1.688, 8.603, 3.614]], "In": [[7.242, 2.255, 1.53], [3.834, 9.481, 8.449], [1.119, 6.948, 7.985], [4.165, 6.602, 3.55], [9.565, 4.98, 7.266], [1.543, 3.664, 7.181], [6.909, 8.843, 2.555], [2.839, 1.319, 9.924], [3.567, 0.469, 2.175], [4.576, 4.988, 6.337], [7.841, 5.047, 4.379], [0.607, 10.086, 10.772], [9.723, 4.474, 1.646], [1.923, 1.575, 4.66], [8.632, 10.342, 0.287], [4.251, 9.652, 5.244], [7.156, 2.839, 6.844], [9.507, 8.603, 8.072], [1.075, 10.895, 7.624], [5.946, 0.612, 10.628], [4.219, 1.528, 7.136], [9.981, 1.945, 5.867], [0.981, 5.12, 4.269], [7.145, 10.644, 7.429], [3.613, 8.575, 0.865], [3.924, 4.106, 0.942], [6.441, 4.115, 9.633], [9.875, 7.47, 3.092], [10.266, 10.851, 3.169], [8.966, 6.828, 10.416], [6.481, 6.064, 1.364], [6.847, 0.57, 4.199], [9.593, 2.147, 9.383], [4.564, 3.262, 3.897]], "O": [[4.467, 10.551, 0.579], [8.137, 9.017, 6.596], [3.598, 0.405, 4.232], [0.454, 0.537, 5.775], [7.308, 7.923, 0.445], [8.518, 1.224, 7.469], [3.113, 2.616, 2.413], [9.943, 5.47, 3.74], [3.472, 2.78, 5.679], [5.244, 4.803, 2.506], [2.232, 1.841, 7.999], [7.876, 5.105, 0.103], [6.108, 3.954, 5.23], [7.06, 10.949, 1.568], [9.721, 8.903, 10.187], [7.051, 10.138, 9.567], [8.77, 3.611, 5.726], [5.554, 6.035, 7.973], [6.097, 9.696, 4.263], [3.067, 8.056, 4.701], [10.644, 3.164, 7.82], [7.999, 1.462, 10.676], [10.374, 0.013, 1.09], [5.181, 7.755, 2.086], [0.598, 1.49, 3.02], [3.175, 5.056, 4.509], [3.204, 6.187, 1.433], [0.003, 9.124, 4.044], [5.535, 9.124, 7.164], [5.432, 3.166, 7.968], [2.442, 3.19, 10.835], [0.739, 3.232, 5.22], [0.899, 4.44, 1.991], [4.651, 0.533, 8.989], [10.41, 2.96, 0.296], [2.678, 9.579, 2.439], [5.487, 6.725, 5.297], [5.752, 1.792, 2.979], [1.922, 0.717, 0.677], [10.115, 6.535, 8.649], [8.162, 6.184, 6.197], [8.118, 3.691, 2.645], [7.58, 7.499, 8.764], [7.673, 6.735, 3.02], [4.637, 8.126, 10.013], [1.062, 6.94, 2.968], [2.202, 10.327, 9.402], [3.186, 10.616, 6.77], [1.564, 8.302, 0.338], [1.894, 6.037, 9.926], [5.612, 2.723, 0.15], [0.409, 8.874, 7.532], [8.174, 3.828, 8.568], [10.282, 6.434, 0.965], [10.76, 0.386, 9.229], [0.552, 5.587, 6.475], [3.072, 7.606, 7.906], [8.934, 9.198, 2.422], [5.02, 5.36, 10.582], [3.098, 4.867, 7.797], [8.864, 0.878, 4.311], [6.095, 0.965, 6.167]], "Sn": [[6.689, 7.397, 6.809], [1.11, 2.482, 1.303], [3.83, 6.218, 9.158], [1.304, 6.356, 0.888]]}}, "run_times": ["melt and quench on the learned potential PET-MAD-S 1.6 (with VASP's single points, to correct its pressure), 6 runs (102 atoms): 2,835 to 7,927 s each on 16 vCPUs (AMD EPYC, Intel Xeon).", "r²SCAN+rVV10 relaxation in VASP, 6 runs (102 atoms): 1,219 to 5,277 s each on 16 vCPUs (AMD EPYC, Intel Xeon).", "r²SCAN response to a field in VASP, 4 runs (102 atoms): 1,900 to 4,615 s each on 16 vCPUs (AMD EPYC, Intel Xeon).", "r²SCAN+rVV10 force constants in VASP, 4 runs (102 atoms): 1,830 to 2,635 s each on 16 vCPUs (AMD EPYC).", "r²SCAN+rVV10 elastic constants in VASP, 6 runs (102 atoms): 2,297 to 4,413 s each on 16 vCPUs (AMD EPYC, Intel Xeon).", "HSE06 levels in VASP, 4 runs (102 atoms): 269 to 602 s each on 16 vCPUs (AMD EPYC, Intel Xeon).", "r²SCAN optical spectrum in VASP, 4 runs (102 atoms): 2,087 to 2,224 s each on 16 vCPUs (AMD EPYC)."]}